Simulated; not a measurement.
{"formula": "NbCr2Ni9", "space_group": "P4/mmm", "property": "Bader charges", "method": {"name": "r²SCAN, with Bader's analysis of the density", "program": "our DFT code", "known_error": "In our tests on over 100 crystals, our DFT code's and VASP's mean charges of an element differed by 0.01 e in the median, and by about 0.3 e at most, in perchlorates, where our DFT code's match a calculation with all the electrons."}, "notes": ["Sites are numbered by element in the order of the structure's list, and are given only where an element's atoms differ by 0.05 e or more.", "A Bader charge is not an oxidation state: in a salt it's usually smaller, and in an alloy it also counts how the atoms share the space.", "Our own script averages the atoms' charges, and gives any maximum of the density on a bond between two like atoms of a non-metal or metalloid to those atoms.", "Electrons between the atoms, as in an electride, count as an atom's unless the density has a maximum there.", "The remaining notes are on the crystal's structure and ground state.", "r²SCAN puts the magnetic metals Cr, Fe and Co too low in energy beside many of their compounds, so one that has been made can seem unstable, most of all where that element is among its competing phases.", "r²SCAN can give a metal moments that are too large, or that the real one lacks, and can choose the wrong order."], "values": {"mean_charges_e": {"Nb": 1.28, "Cr": 0.83, "Ni": -0.33}, "charges_of_unlike_sites_e": {"Ni1": -0.41, "Ni2": -0.29, "Ni3": -0.29, "Ni4": -0.34}, "mean_basin_volumes_Å3": {"Nb": 11.9, "Cr": 9.9, "Ni": 11.7}}, "structure": {"cell": {"a": 3.582, "c": 10.667}, "sites": [["Nb", "1a", 0, 0, 0], ["Cr", "2g", 0, 0, 0.3401], ["Ni", "1c", 0.5, 0.5, 0], ["Ni", "2e", 0, 0.5, 0.5], ["Ni", "2h", 0.5, 0.5, 0.3347], ["Ni", "4i", 0, 0.5, 0.1698]], "relaxed_in": "r²SCAN", "starting_structure": "a calculated one from the Alexandria database"}, "ground_state": {"method": "r²SCAN", "program": "our DFT code", "energy_above_hull_meV_per_atom": 25, "magnetic_order": "ferromagnetic"}, "run_times": {"this_property": ["Our DFT code, r²SCAN single point with Bader charges (12 atoms, 784 k-points, spin-polarised): 56 s on 16 vCPUs (AMD EPYC)."]}}